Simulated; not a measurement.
{"formula": "TmAl3(BO3)4", "space_group": "R32", "property": "Pockels effect", "method": {"name": "r²SCAN perturbation theory for χ⁽²⁾, the Raman tensors, the Born charges and the vibrations at Γ, in a clamped cell at 0 K and at low optical frequency", "program": "Our DFT code, with our own scripts for combining those by Veithen, Gonze and Ghosez's formula", "known_error": "In our tests on ten bulk crystals with gaps over 1.5 eV in r²SCAN, a main entry was typically 16% from the measured one and 0.6 to 1.3 times it, but three or four times off against films of AlN and GaN, and other entries were rougher."}, "notes": ["r is in Voigt's notation, with x along a and z along c. Symmetry gives the entries that aren't listed, and all change sign in the inverted crystal.", "Each largest value is over all polarisations of the light and directions of the field. The field's sense, which isn't given, is the one that makes r positive, and its parts' signs follow that.", "A field E changes the refractive index n by −n³rE/2.", "The tests that give the known error had no compound of Tm.", "The remaining notes are on the crystal's structure and ground state.", "Tm is calculated as trivalent, with its 4f electrons held in the core, so their moment and levels are left out. Its PAW file is pslibrary's, regenerated with an added f projector that was set by agreement with VASP.", "Tm's empty 4f level may really lie below the conduction band, and narrow the gap.", "The gap in r²SCAN is usually too narrow, unless a real 4f level lies inside it."], "structure": {"cell": {"a": 9.261, "c": 7.19}, "sites": [["Tm", "3a", 0, 0, 0], ["Al", "9d", 0.4445, 0, 0], ["B", "3b", 0, 0, 0.5], ["B", "9e", 0.5562, 0, 0.5], ["O", "9e", 0.1488, 0, 0.5], ["O", "9e", 0.408, 0, 0.5], ["O", "18f", 0.0327, 0.8173, 0.186]], "relaxed_in": "r²SCAN", "starting_structure": "a measured one from the Crystallography Open Database"}, "values": {"largest_r_pm_per_V": 1.33, "largest_n3r_pm_per_V": 7.44, "largest_n3r_over_the_permittivity_along_the_field_pm_per_V": 0.77, "of_the_largest_r": {"light_polarised": "at θ = 85° from z and φ = 30° from x", "field": "along b", "electrons_part_pm_per_V": 0.68, "ions_part_pm_per_V": 0.65, "clamped_permittivity_along_the_field": 9.67, "vibrations_that_give_most": [{"frequency_cm-1": 104, "part_pm_per_V": 0.24, "kinetic_energy": "56% on Tm, 28% on O and 10% on Al"}, {"frequency_cm-1": 499, "part_pm_per_V": 0.11, "kinetic_energy": "53% on Al and 45% on O"}, {"frequency_cm-1": 376, "part_pm_per_V": 0.1, "kinetic_energy": "78% on O and 18% on Al"}]}, "r_pm_per_V": {"r11": 1.32, "r41": 0.11}, "electrons_parts_pm_per_V": {"r11": 0.68, "r41": 0.0}, "ions_parts_pm_per_V": {"r11": 0.64, "r41": 0.11}, "refractive_indices_for_light_polarised": {"across c": 1.775, "along c": 1.702}}, "ground_state": {"method": "r²SCAN", "program": "our DFT code", "energy_above_hull_meV_per_atom": 0, "magnetic_order_without_4f_moments": "none"}, "notes_on_the_results": {"notes": ["The electrons' response keeps r²SCAN's own gap, which is about 6.5 eV on its k-mesh, though a mesh can miss the band edges. The cell is clamped, as above its acoustic resonances, so the part that a piezoelectric strain adds is left out.", "The product n³r is largest for about the same light and field as r.", "The ratio of n³r to the clamped permittivity along the field is largest for about the same light and field as r."]}, "run_times": {"this_property": ["Our DFT code, r²SCAN DFPT Raman tensors and χ⁽²⁾ with their ground state (20 atoms, 3×3×3 k-mesh, 4×4×4 k-mesh for the field's response in a reduced basis): 6.5 min on 16 vCPUs (Intel Xeon).", "Our DFT code, r²SCAN DFPT Γ-point phonons, permittivity and Born charges with their ground state (20 atoms, 4×4×4 k-mesh): 4.9 min on 16 vCPUs (Intel Xeon).", "Together these used 3.0 vCPU-hours."]}}